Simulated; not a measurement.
{"material": "amorphous SiO₂/largely crystalline HfO₂ with an oxide layer of 75% Mg and 25% Ge", "family": "dipole layers between amorphous silica and largely crystalline hafnia", "design": {"dopant": "Ge", "codopant": "Mg", "share": 75}, "added_cations_1e14_per_cm2": {"Ge": 1.81, "Mg": 5.44}, "method": "Learned potentials made this structure. NEP89 quenched the two films, and PET-MAD relaxed them, and then, with every mass set to 25 u, melted the middle of the stack at 5000 K, held it at 3200 K for 4.5 ps, cooled it to 1400 K in 9 ps and then to 100 K, and relaxed it. r²SCAN at 500 eV (PAW, Γ point, dipole correction) then relaxed it for up to 12 steps, towards 0.12 eV/Å. Atoms tagged 0 stayed where the potentials put them, and those tagged 2 moved as one body. The undoped stacks' and crystalline oxides' values were calculated beforehand in the DFT code, with the same PAW files. A threshold shift is the vacuum step of a blank, which is the same stack with a layer of HfO₂, less this stack's.", "check_against_measurements": "This method missed its check: for six elements, differences between mean shifts were 0.32 V off, where 0.25 was allowed and predicting no change gives 0.44. That supports a large change's direction, and not its size. The other quantities are unchecked. No measured shift was compared for Ge.", "limits": "There is no silicon channel, gate metal or fixed charge, and the layer was put at the interface by hand. The potentials have no explicit long-range electrostatics. PET-MAD's energies favour large dipoles more than r²SCAN's do, so it probably exaggerates differences between layers. The slab's free faces can set its gap. The melt's height is fixed by an assumed volume for each oxide, which the added thickness mostly repeats.", "note": "This is one small glass. Its step scatters from glass to glass by 0.6 to 1.2 V, depending on the layer, so only the mean of many is a prediction. A state's shares are as the DFT code divides it among the atoms, and another division would give other shares.", "zero_of_the_shifts": "The blank only adds HfO₂ to HfO₂, which should shift nothing, yet its vacuum step lies 0.26 ± 0.05 V from that of the stack with no layer, for an unknown cause. So the zero of these shifts is unsure by about that much, and those from the blank were mostly more negative than the measured ones.", "threshold_shift_of_all_cells_V": {"mean": -0.305, "standard_error": 0.086, "cells": 127, "mean_from_the_stack_with_no_layer": -0.042}, "r2SCAN": {"vacuum_step_hafnia_less_silica_eV": -1.758, "slab_gap_eV": 3.492, "highest_filled_state_shares": {"O": 0.94, "Si": 0.02, "Hf": 0.03, "Mg": 0.01, "Ge": 0.0}, "lowest_empty_state_shares": {"O": 0.56, "Si": 0.02, "Hf": 0.24, "Mg": 0.07, "Ge": 0.1}, "threshold_shift_V": 0.752, "largest_force_left_eV_per_angstrom": 0.058, "dopants": {"Ge": {"effective_coordination_number": 3.89, "oxygen_bond_angstrom": 1.759, "share_of_its_oxygens_on_Si": 0.25, "share_of_its_oxygens_on_Hf": 0.62}, "Mg": {"effective_coordination_number": 3.81, "oxygen_bond_angstrom": 1.972, "share_of_its_oxygens_on_Si": 0.48, "share_of_its_oxygens_on_Hf": 0.67}}, "Si_O_Si_bridges": 41, "oxygens_on_one_Si": 14, "O_O_bonds": 0}, "structure_from_the_learned_potentials": {"cell_angstrom": [10.5, 10.5, 28.0], "elements": "O Si O Si O O O O O O Si O Si O O O O Si O Si O O O Si O O Si O O O O Si Si Si O O Si O Si O O O O O O O Si Si Si O Si O Si Si O Si O O O O Si O Si Si O O O O O O Si O O Hf O O Hf Hf Hf Hf O Hf O O Hf O Hf Hf Hf Hf O Hf O O O Hf O O Hf Hf O O O O O O O O O O O Hf Hf O O O O O Hf O Hf Hf O Hf Hf O O O Hf O O O O O O O Hf O O O O O O O Mg Mg O O Mg Ge O O O O Mg O Mg O O O Mg Ge", "tags": "011100111010010010100100011001100000111000110001110100000111101111111011211212222112122221111221122112222122121211212221211211122221121111121211111111111111111111", "positions_angstrom": [[3.092, 1.121, 7.454], [0.63, 7.414, 11.787], [5.42, 5.524, 9.583], [6.36, 8.235, 10.807], [2.183, 6.984, 5.663], [3.866, 6.94, 7.704], [1.567, 2.616, 8.706], [10.356, 7.303, 10.346], [0.443, 0.528, 12.008], [9.058, 6.115, 8.372], [1.731, 1.136, 11.386], [5.565, 9.463, 7.296], [1.804, 0.98, 8.42], [0.619, 4.887, 9.622], [3.583, 2.873, 5.64], [0.832, 9.074, 6.302], [7.598, 1.409, 10.145], [8.568, 6.41, 6.862], [2.03, 0.384, 9.903], [7.041, 9.083, 7.858], [3.903, 4.361, 7.937], [0.594, 8.35, 15.237], [1.005, 6.893, 7.975], [4.42, 4.039, 6.423], [9.868, 6.897, 5.973], [4.746, 8.131, 10.941], [4.537, 1.055, 12.874], [9.535, 0.22, 5.294], [8.294, 2.97, 7.923], [9.769, 2.736, 10.087], [2.093, 8.14, 11.503], [8.001, 0.454, 5.826], [0.483, 0.132, 6.028], [3.167, 1.306, 5.849], [6.786, 10.088, 5.088], [8.024, 4.979, 6.239], [8.934, 2.551, 15.332], [0.802, 6.032, 12.515], [6.483, 5.243, 10.78], [7.524, 7.674, 7.104], [7.779, 2.079, 5.648], [0.487, 0.898, 7.475], [6.919, 8.765, 9.394], [8.876, 6.903, 14.513], [7.997, 10.326, 7.355], [5.934, 3.531, 6.63], [3.774, 6.914, 6.059], [8.269, 2.825, 9.554], [0.78, 3.316, 9.901], [6.529, 8.344, 15.47], [7.532, 3.424, 6.571], [3.693, 6.452, 12.744], [3.947, 5.738, 8.81], [5.308, 9.598, 5.699], [4.627, 8.132, 5.348], [0.841, 7.464, 6.451], [4.285, 0.281, 5.282], [3.031, 0.966, 12.394], [6.932, 9.525, 11.686], [10.206, 8.399, 12.723], [7.01, 0.654, 11.458], [4.343, 5.45, 5.595], [0.009, 6.287, 9.112], [3.417, 7.213, 11.357], [7.548, 4.128, 10.222], [1.996, 3.13, 17.443], [1.602, 2.784, 11.216], [3.064, 6.186, 10.089], [6.06, 4.591, 12.22], [1.712, 0.873, 5.217], [9.807, 8.257, 14.282], [1.019, 4.779, 15.428], [3.65, 3.123, 20.905], [6.571, 1.291, 17.543], [4.904, 5.133, 18.522], [8.851, 8.37, 22.86], [1.052, 8.399, 17.233], [10.147, 3.118, 22.488], [2.236, 8.371, 21.387], [4.899, 3.119, 22.489], [6.371, 10.119, 21.097], [6.868, 10.249, 14.781], [3.558, 4.426, 14.548], [8.9, 6.618, 20.902], [9.255, 10.224, 18.781], [8.85, 1.372, 22.859], [10.147, 6.618, 22.487], [10.149, 10.118, 22.488], [7.484, 1.369, 21.384], [9.027, 3.177, 18.796], [7.714, 1.125, 12.872], [3.524, 3.027, 18.735], [4.979, 2.303, 13.915], [8.899, 10.118, 20.902], [3.602, 8.372, 22.863], [3.65, 6.734, 18.826], [8.781, 9.552, 14.432], [3.601, 4.876, 22.864], [2.235, 4.872, 21.388], [1.125, 5.101, 17.257], [2.446, 6.715, 17.228], [0.792, 4.869, 22.91], [3.601, 1.372, 22.862], [8.851, 4.87, 22.86], [1.122, 6.621, 21.099], [4.808, 3.14, 16.782], [8.901, 3.119, 20.901], [6.044, 8.368, 22.908], [2.521, 1.31, 19.253], [6.373, 3.118, 21.099], [10.273, 8.46, 18.902], [4.899, 10.118, 22.489], [0.793, 1.596, 16.714], [7.761, 8.277, 19.289], [6.043, 1.369, 22.91], [2.43, 8.424, 19.278], [1.122, 3.119, 21.1], [1.122, 10.121, 21.099], [7.486, 4.869, 21.384], [10.274, 1.575, 18.695], [2.234, 1.37, 21.388], [9.071, 6.692, 18.796], [5.489, 0.1, 16.293], [7.484, 8.37, 21.384], [3.692, 10.072, 18.767], [2.515, 4.88, 19.246], [7.364, 3.155, 17.504], [3.65, 10.12, 20.904], [4.898, 6.618, 22.488], [6.371, 6.618, 21.097], [3.651, 6.622, 20.904], [7.552, 6.627, 17.182], [8.325, 3.635, 14.374], [0.793, 8.369, 22.912], [0.125, 10.249, 17.125], [4.94, 1.284, 18.711], [6.411, 4.843, 17.388], [4.885, 8.35, 18.447], [7.647, 4.989, 19.174], [0.793, 1.368, 22.912], [10.19, 4.801, 18.81], [6.043, 4.868, 22.91], [9.716, 3.028, 16.728], [10.321, 6.712, 17.195], [3.738, 10.337, 15.471], [6.648, 8.515, 17.67], [4.967, 10.265, 13.784], [7.766, 10.115, 17.413], [4.978, 5.399, 13.638], [7.405, 6.837, 15.378], [10.214, 1.599, 14.887], [7.646, 1.474, 15.588], [6.228, 5.532, 15.284], [5.5, 1.271, 11.59], [1.926, 5.338, 13.832], [2.733, 1.564, 15.462], [6.922, 3.086, 13.198], [7.012, 6.782, 11.165], [7.757, 1.362, 19.275], [2.741, 9.741, 17.017], [9.681, 0.486, 13.32], [3.853, 2.913, 15.278]]}, "structure_after_r2SCAN": {"cell_angstrom": [10.5, 10.5, 28.0], "elements": "O Si O Si O O O O O O Si O Si O O O O Si O Si O O O Si O O Si O O O O Si Si Si O O Si O Si O O O O O O O Si Si Si O Si O Si Si O Si O O O O Si O Si Si O O O O O O Si O O Hf O O Hf Hf Hf Hf O Hf O O Hf O Hf Hf Hf Hf O Hf O O O Hf O O Hf Hf O O O O O O O O O O O Hf Hf O O O O O Hf O Hf Hf O Hf Hf O O O Hf O O O O O O O Hf O O O O O O O Mg Mg O O Mg Ge O O O O Mg O Mg O O O Mg Ge", "tags": "011100111010010010100100011001100000111000110001110100000111101111111011211212222112122221111221122112222122121211212221211211122221121111121211111111111111111111", "positions_angstrom": [[3.092, 1.121, 7.454], [0.555, 7.501, 11.699], [5.435, 5.564, 9.53], [6.322, 8.234, 10.796], [2.183, 6.984, 5.663], [3.866, 6.94, 7.704], [1.556, 2.622, 8.704], [10.304, 7.378, 10.261], [0.334, 0.548, 11.929], [9.058, 6.115, 8.372], [1.648, 1.135, 11.352], [5.565, 9.463, 7.296], [1.804, 0.98, 8.42], [0.607, 4.905, 9.63], [3.583, 2.873, 5.64], [0.832, 9.074, 6.302], [7.556, 1.419, 10.099], [8.568, 6.41, 6.862], [2.005, 0.378, 9.894], [7.041, 9.083, 7.858], [3.903, 4.361, 7.937], [0.432, 8.446, 15.099], [1.005, 6.893, 7.975], [4.42, 4.039, 6.423], [9.868, 6.897, 5.973], [4.708, 8.132, 10.93], [4.452, 1.04, 12.739], [9.535, 0.22, 5.294], [8.294, 2.97, 7.923], [9.75, 2.747, 10.076], [2.031, 8.207, 11.421], [8.001, 0.454, 5.826], [0.483, 0.132, 6.028], [3.167, 1.306, 5.849], [6.786, 10.088, 5.088], [8.024, 4.979, 6.239], [8.8, 2.674, 15.174], [0.711, 6.109, 12.4], [6.461, 5.256, 10.743], [7.524, 7.674, 7.104], [7.779, 2.079, 5.648], [0.487, 0.898, 7.475], [6.89, 8.75, 9.386], [8.705, 6.987, 14.363], [7.997, 10.326, 7.355], [5.934, 3.531, 6.63], [3.774, 6.914, 6.059], [8.251, 2.83, 9.545], [0.757, 3.33, 9.89], [6.32, 8.406, 15.288], [7.532, 3.424, 6.571], [3.556, 6.523, 12.728], [3.947, 5.738, 8.81], [5.308, 9.598, 5.699], [4.627, 8.132, 5.348], [0.841, 7.464, 6.451], [4.285, 0.281, 5.282], [2.92, 0.923, 12.373], [6.88, 9.537, 11.658], [10.089, 8.476, 12.599], [6.911, 0.657, 11.376], [4.343, 5.45, 5.595], [-0.0, 6.298, 9.097], [3.344, 7.259, 11.317], [7.528, 4.129, 10.22], [1.788, 3.267, 17.218], [1.57, 2.787, 11.205], [3.058, 6.176, 10.087], [5.928, 4.594, 12.132], [1.712, 0.873, 5.217], [9.654, 8.328, 14.142], [0.801, 4.922, 15.218], [3.328, 3.258, 20.683], [6.267, 1.474, 17.334], [4.584, 5.205, 18.272], [8.529, 8.504, 22.638], [0.803, 8.515, 17.106], [9.826, 3.253, 22.266], [1.914, 8.505, 21.165], [4.578, 3.253, 22.267], [6.049, 10.253, 20.875], [6.753, 10.338, 14.719], [3.413, 4.44, 14.416], [8.578, 6.752, 20.68], [8.931, 10.321, 18.554], [8.529, 1.506, 22.637], [9.826, 6.752, 22.265], [9.827, 10.252, 22.266], [7.163, 1.503, 21.162], [8.786, 3.288, 18.593], [7.557, 1.178, 12.798], [3.267, 3.16, 18.53], [4.866, 2.318, 13.758], [8.578, 10.252, 20.68], [3.28, 8.506, 22.641], [3.374, 6.841, 18.61], [8.632, 9.619, 14.313], [3.279, 5.01, 22.642], [1.913, 5.006, 21.166], [0.851, 5.218, 17.038], [2.192, 6.825, 17.016], [0.47, 5.004, 22.688], [3.279, 1.506, 22.64], [8.529, 5.005, 22.638], [0.801, 6.755, 20.877], [4.664, 3.152, 16.606], [8.58, 3.254, 20.679], [5.722, 8.502, 22.686], [2.212, 1.432, 19.0], [6.051, 3.253, 20.877], [9.971, 8.571, 18.746], [4.577, 10.252, 22.267], [0.622, 1.656, 16.591], [7.464, 8.45, 19.058], [5.722, 1.503, 22.688], [2.13, 8.546, 19.049], [0.8, 3.254, 20.878], [0.8, 10.255, 20.878], [7.164, 5.003, 21.162], [9.986, 1.669, 18.531], [1.913, 1.505, 21.166], [8.795, 6.824, 18.595], [5.228, 0.199, 16.14], [7.163, 8.504, 21.162], [3.427, 10.204, 18.556], [2.209, 5.014, 19.04], [7.173, 3.305, 17.28], [3.328, 10.255, 20.682], [4.577, 6.753, 22.266], [6.05, 6.753, 20.875], [3.329, 6.756, 20.682], [7.321, 6.733, 17.008], [8.257, 3.751, 14.174], [0.471, 8.504, 22.69], [-0.155, 10.337, 16.974], [4.662, 1.408, 18.552], [6.17, 4.959, 17.22], [4.597, 8.461, 18.246], [7.327, 5.122, 18.99], [0.471, 1.503, 22.69], [9.886, 4.938, 18.621], [5.722, 5.002, 22.688], [9.572, 3.154, 16.569], [10.064, 6.842, 17.016], [3.522, 10.341, 15.248], [6.35, 8.643, 17.442], [4.888, 10.271, 13.655], [7.482, 10.245, 17.108], [4.836, 5.408, 13.52], [7.224, 6.92, 15.205], [10.054, 1.665, 14.772], [7.466, 1.646, 15.42], [6.071, 5.589, 15.123], [5.376, 1.219, 11.427], [1.834, 5.413, 13.696], [2.553, 1.609, 15.302], [6.816, 3.121, 13.103], [6.981, 6.785, 11.169], [7.45, 1.469, 19.044], [2.466, 9.885, 16.819], [9.537, 0.554, 13.207], [3.709, 2.908, 15.096]]}, "run_times": ["melt and quench of 2 cells with the learned potential PET-MAD, 64 runs (162 atoms): 1,965 to 5,062 s each on 4 vCPUs (AMD EPYC, Intel Xeon).", "r²SCAN relaxation, 128 runs (162 atoms): 95 to 1,274 s each on 16 vCPUs (AMD EPYC, Intel Xeon).", "HSE06 single point, 3 runs (162 atoms): 422 to 584 s each on 16 vCPUs (AMD EPYC)."]}